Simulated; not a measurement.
{"formula": "LaSF", "space_group": "Pnma", "property": "effective masses", "method": {"name": "r²SCAN without spin–orbit coupling or phonons, as the bare bands' conductivity masses, averaged over each edge's carriers at 300 K", "program": "The DFT code and BoltzTraP2 26.3.1", "known_error": "In our tests against HSE06 with spin–orbit coupling, r²SCAN's mean masses were 8% off for the electrons of 12 semiconductors and 13% off for the holes of nine, which were mostly too light."}, "notes": ["A carrier's mass is the harmonic mean over directions.", "The distance to the next band is the least at one k-point, among the states within 0.1 eV of the edge.", "Coordinates of k are in the reciprocal axes of the conventional cell.", "The remaining notes are on the crystal's structure and ground state.", "The gap in r²SCAN is typically 20 to 30% too narrow, by our tests."], "caution": "Some of these results are doubtful; see the notes after them.", "values": {"electron_mass_mₑ": 1.8, "electron_masses_by_direction_mₑ": {"along c": 1.4, "along b": 1.8, "along a": 2.7}, "electron_density_of_states_mass_mₑ": 2.7, "effective_density_of_conduction_states_at_300_K_per_cm3": 1.1e+20, "conduction_bottom_at": "Γ", "distance_to_the_next_conduction_band_eV": 0.04, "hole_mass_mₑ": 1.6, "hole_masses_by_direction_mₑ": {"along c": 1.5, "along b": 1.6, "along a": 1.7}, "hole_density_of_states_mass_mₑ": 2.5, "effective_density_of_valence_states_at_300_K_per_cm3": 1e+20, "valence_top_at": "near k = (0, 0.35, 0)", "distance_to_the_next_valence_band_eV": 0.0}, "structure": {"cell": {"a": 6.942, "b": 4.221, "c": 9.304}, "sites": [["La", "4c", 0.2313, 0.25, 0.0655], ["S", "4c", 0.1347, 0.25, 0.3691], ["F", "4c", 0.4528, 0.25, 0.5946]], "relaxed_in": "r²SCAN", "starting_structure": "a calculated one from the Alexandria database"}, "ground_state": {"method": "r²SCAN", "program": "dft", "energy_above_hull_meV_per_atom": 136, "magnetic_order": "none"}, "notes_on_the_results": {"notes": ["HSE06 puts the conduction bottom near k = (0, 0.38, 0), so the electrons' masses may differ from these.", "The remaining notes are on the crystal's structure and ground state.", "The crystal lies 136 meV per atom above another structure of this formula, a measured one (COD 1521890) in space group P4/nmm."]}, "run_times": {"this_property": ["r²SCAN single point with band energies, 3 runs (12 atoms, 36 k-points): from 17 s (bands at 1 k-point) to 44 s (bands at 52 k-points) on 4 vCPUs (Intel Xeon), summing to 1.7 min.", "r²SCAN single point with band energies, 4 runs (12 atoms, 36 k-points): from 12 s (bands at 242 k-points) to 24 s (bands at 320 k-points) on 16 vCPUs (Intel Xeon), summing to 75 s.", "BoltzTraP2, band interpolation and Boltzmann transport (12 atoms, 8 bands, 558 irreducible k-points): 20 s on 4 vCPUs (Intel Xeon).", "Together these used 28 vCPU-minutes."]}}